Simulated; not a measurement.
{"formula": "Ra2LaPtO6", "space_group": "Fm-3m", "property": "electric field gradients and quadrupole couplings", "method": {"name": "r²SCAN", "program": "dft", "known_error": "In our tests on 74 crystals, none a known magnet or with a U, 83 quadrupole couplings lay typically 10% from the measured ones, but small ones can be far off, and in four salts with nearly degenerate d orbitals Fe's Mössbauer splittings were mostly 1.6 to 3 times too large."}, "notes": ["The gradients are for atoms at rest. Vzz is the tensor's principal value of largest size. A coupling is the size of eQVzz/h, for the isotope's tabulated quadrupole moment Q (Stone, IAEA, INDC(NDS)-0833, 2021).", "Spin–orbit coupling is left out, which can move the gradients at and beside Pt. In our tests it moved some heavy elements' by next to nothing, and Bi's in Bi₂Se₃ by over half.", "The gradients are those of the magnetic state, whose order, uneven filling of the orbitals or slight distortion can give a site a gradient or an asymmetry that the structure's symmetry forbids. Where it makes a site's atoms differ, the largest is given. An NQR line leaves out the hyperfine field of that order, which would split it.", "The remaining notes are on the crystal's structure and ground state.", "Nearly all the compounds of Ra from which the hull is built are copies of like elements' compounds, so a missing competing phase is likelier than usual.", "Without a U, r²SCAN can turn an insulating oxide or halide with moments into a metal.", "The magnetic orders were compared without spin–orbit coupling, which is strong on Pt, and can change which is lowest.", "r²SCAN can give a metal moments that are too large, or that the real one lacks, and can choose the wrong order."], "caution": "The crystal's structure or ground state is in some doubt; see the notes after the results.", "values": {"sites": {"Ra": {"Vzz_1e21_V_per_m2": 0.0}, "La": {"Vzz_1e21_V_per_m2": 0.0}, "Pt": {"Vzz_1e21_V_per_m2": 0.0}, "O": {"Vzz_1e21_V_per_m2": 9.31, "asymmetry": 0.0, "Vzz_axis": "along ⟨100⟩ (towards a neighbouring Pt)", "isotope": "17O", "quadrupole_coupling_size_MHz": 5.76, "highest_NQR_line_MHz": 1.73}}}, "structure": {"cell": {"a": 8.66}, "sites": [["Ra", "8c", 0.25, 0.25, 0.25], ["La", "4a", 0, 0, 0], ["Pt", "4b", 0.5, 0.5, 0.5], ["O", "24e", 0.2707, 0, 0]], "relaxed_in": "r²SCAN", "starting_structure": "a guess, made by putting other elements into another crystal's structure, with its cell estimated from like compounds, by learned potentials and a fit to DFT's volumes"}, "ground_state": {"method": "r²SCAN", "program": "dft", "energy_above_hull_meV_per_atom": 0, "magnetic_order": "ferromagnetic"}, "notes_on_the_results": {"notes": ["Among the atoms of O, Vzz lies along 3 different directions.", "By Löwdin's projections, O's p orbital along the axis of Vzz holds 1.48 electrons, and the two across it 1.72 each on average. These counts move charge from anions to cations, so they compare only between sites with like neighbours, and to about 0.03 electron. In our tests such counts followed large changes of a gradient, but not always those of about 10%.", "The remaining notes are on the crystal's structure and ground state.", "The Pt ions lie on a symmetry axis and, by a rough count from the net moment, may have their d level partly filled. Uniform strains that split it led to no clearly lower state, but no run started from a Jahn–Teller distortion that alternates from ion to ion. So r²SCAN could have missed a gap that needs such a distortion, or an order of the orbitals or charges.", "Spin–orbit coupling takes the ground state's largest spin moment from 0.35 to 0.20 μB."]}, "run_times": {"this_property": ["r²SCAN single point with electric field gradients, 2 runs (10 atoms, spin-polarised): 21 s (14×14×14 k-mesh) and 24 s (11×11×11 k-mesh) on 16 vCPUs.", "r²SCAN single point (10 atoms, 8×8×8 k-mesh, spin-polarised): 52 s on 4 vCPUs (Intel Xeon).", "Together these used 15 vCPU-minutes."]}}